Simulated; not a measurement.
{"formula": "KCeCoF6", "space_group": "P-31c", "property": "Bader charges", "method": {"name": "r²SCAN+U (U = 1 eV on Ce and 2.3 eV on Co), with Bader's analysis of the density", "program": "our DFT code", "known_error": "In our tests on over 100 crystals, our DFT code's and VASP's mean charges of an element differed by 0.01 e in the median, and by about 0.3 e at most, in perchlorates, where our DFT code's match a calculation with all the electrons."}, "notes": ["A Bader charge is not an oxidation state: in a salt it's usually smaller, and in an alloy it also counts how the atoms share the space.", "Our own script averages the atoms' charges, and gives any maximum of the density on a bond between two like atoms of a non-metal or metalloid to those atoms.", "The remaining notes are on the crystal's structure and ground state.", "In our tests on five chlorides and bromides, the gap in r²SCAN with a U was up to 1.5 eV too narrow. We have tested no fluoride, whose gap may be several eV too narrow.", "r²SCAN+U can choose the wrong magnetic order, or give one to a crystal that really has none."], "caution": "The crystal's structure or ground state is in some doubt; see the notes after the results.", "values": {"mean_charges_e": {"K": 0.91, "Ce": 2.33, "Co": 1.54, "F": -0.8}, "mean_basin_volumes_Å3": {"K": 20.4, "Ce": 19.3, "Co": 9.3, "F": 17.8}}, "structure": {"cell": {"a": 5.913, "c": 10.513}, "sites": [["K", "2b", 0, 0, 0], ["Ce", "2c", "1/3", "2/3", 0.25], ["Co", "2d", "2/3", "1/3", 0.25], ["F", "12i", 0.0325, 0.3818, 0.6449]], "relaxed_in": "r²SCAN+U (U = 1 eV on Ce and 2.3 eV on Co)", "starting_structure": "a calculated one from the Alexandria database"}, "ground_state": {"method": "r²SCAN+U", "program": "our DFT code", "energy_above_hull_meV_per_atom": 136, "magnetic_order": "ferromagnetic", "kind_of_order_is_decided_in_this_method": false}, "notes_on_the_results": {"notes": ["The basins leave out 2% of the cell, where the density is under 0.001 electrons per bohr³.", "The remaining notes are on the crystal's structure and ground state.", "The magnetic order is undecided, since the lowest states are too close to rank with confidence."]}, "run_times": {"this_property": ["Our DFT code, r²SCAN+U single point with Bader charges (18 atoms, 150 k-points, spin-polarised): 51 s on 16 vCPUs (Intel Xeon)."]}}